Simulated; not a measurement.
{"formula": "NiRuS4", "space_group": "P2_1/c", "property": "effective masses", "method": {"name": "r²SCAN without spin–orbit coupling or phonons, as the bare bands' conductivity masses, averaged over each edge's carriers at 300 K", "program": "The DFT code and BoltzTraP2 26.3.1", "known_error": "We have no test on magnets, whose masses depend strongly on the functional."}, "notes": ["A carrier's mass is the harmonic mean over directions.", "The distance to the next band is the least at one k-point, among the states within 0.1 eV of the edge.", "The masses are averaged over magnetic domains.", "The moments are held in their order, which a real crystal may have lost at 300 K. Another order, even of nearly the same energy, can halve or double a heavy mass.", "The remaining notes are on the crystal's structure and ground state.", "r²SCAN's large moments can open a gap in a chalcogenide or pnictide of Fe, Co or Ni that is really a metal, as FeSe is, though a real gap may also be over twice as wide.", "r²SCAN can choose the wrong magnetic order, or give one to a crystal that really has none."], "caution": "Some of these results are doubtful; see the notes after them.", "structure": {"cell": {"a": 5.663, "b": 5.66, "c": 5.662, "beta": 89.88}, "sites": [["Ni", "2a", 0, 0, 0], ["Ru", "2d", 0.5, 0, 0.5], ["S", "4e", 0.1103, 0.1055, 0.604], ["S", "4e", 0.396, 0.6114, 0.6122]], "relaxed_in": "r²SCAN", "starting_structure": "a calculated one from the Materials Project"}, "values": {"electron_mass_mₑ": 1.9, "electron_masses_by_direction_mₑ": {"along b": 1.5, "at 6° from the normal to the ab plane": 1.7, "at 6° from a": 3.0}, "electron_density_of_states_mass_mₑ": 3.0, "effective_density_of_conduction_states_at_300_K_per_cm3": 1.3e+20, "distance_to_the_next_conduction_band_of_its_spin_eV": 0.04, "hole_mass_mₑ": 0.72, "hole_masses_by_direction_mₑ": {"at 7° from the normal to the ab plane": 0.61, "along b": 0.67, "at 7° from a": 0.93}, "hole_density_of_states_mass_mₑ": 0.67, "effective_density_of_valence_states_at_300_K_per_cm3": 1.4e+19, "distance_to_the_next_valence_band_of_its_spin_eV": 0.23}, "ground_state": {"method": "r²SCAN", "program": "dft", "energy_above_hull_meV_per_atom": 14, "magnetic_order": "antiferromagnetic"}, "notes_on_the_results": {"notes": ["The gap of these bands, 0.49 eV, is well under HSE06's, 1.64, but HSE06 can overstate the gaps of such compounds, so either may be the nearer.", "The real crystal may be a metal, without these band edges.", "The magnetic cell is twice as large as the crystal's primitive cell. That folds the bands, so the next band can be the same one, brought from another wavevector."]}, "run_times": {"this_property": ["r²SCAN single point with band energies, 6 runs (24 atoms, 5×5×5 k-mesh, spin-polarised): from 22 s (bands at 1 k-point) to 90 s (bands at 320 k-points) on 16 vCPUs (AMD EPYC), summing to 6.0 min.", "BoltzTraP2, band interpolation and Boltzmann transport (24 atoms, 12 bands, 573 irreducible k-points): 10 s on 4 vCPUs (AMD EPYC).", "Together these used 96 vCPU-minutes."]}}